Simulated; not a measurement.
{"formula": "BaAuSbSe3", "space_group": "P2_1/m", "property": "band gap", "method": {"name": "HSE06, without phonons or spin–orbit coupling, but for the values that name the coupling", "program": "dft", "known_error": "In our tests on 27 semiconductors to which it gave under 1 eV, HSE06 missed the measured gap by 0.2 eV on average."}, "notes": ["The change that spin–orbit coupling makes to the gap is from HSE06 made self-consistent with it.", "In our tests on 16 gaps under 4 eV, HSE06 with the coupling was 0.2 eV narrower than measured on average, and it can be 1 eV narrower in an ionic crystal.", "Coordinates of k are in the reciprocal axes of the conventional cell."], "caution": "The crystal's structure or ground state is in some doubt; see the notes after the results.", "values": {"band_gap_eV": 0.96, "gap_type": "indirect", "valence_top_at": "Γ", "conduction_bottom_at": "zone-boundary point k = (0.5, 0, −0.5)", "least_direct_gap_eV": 1.06, "least_direct_gap_at": "zone-boundary point k = (0.5, 0, −0.5)", "band_gap_with_spin_orbit_eV": 0.85, "least_direct_gap_with_spin_orbit_eV": 0.95}, "structure": {"cell": {"a": 8.507, "b": 4.247, "c": 9.461, "beta": 104.84}, "sites": [["Ba", "2e", 0.1979, 0.25, 0.2574], ["Au", "2e", 0.0894, 0.25, 0.5828], ["Sb", "2e", 0.675, 0.25, 0.1473], ["Se", "2e", 0.1037, 0.25, 0.8773], ["Se", "2e", 0.5562, 0.25, 0.8463], ["Se", "2e", 0.7366, 0.25, 0.4699]], "relaxed_in": "r²SCAN+rVV10", "starting_structure": "a calculated one from the Alexandria database"}, "ground_state": {"method": "r²SCAN+rVV10", "program": "dft", "energy_above_hull_meV_per_atom": 116, "band_gap_eV": 0.56, "band_gap_with_spin_orbit_eV": 0.46, "magnetic_order": "none"}, "notes_on_the_results": {"notes": ["The remaining notes are on the crystal's structure and ground state.", "Started from a learned potential's guess instead, DFT relaxes the crystal into another form, with space group P2_1/m and 27.21 Å³ per atom, which is 40 meV per atom lower, and which the energy above the hull doesn't count."]}, "run_times": {"this_property": ["HSE06 single point with band energies, 2 runs (12 atoms): 16 s (12 k-points, bands at 2 k-points) and 35 s (48 k-points, bands at 3 k-points) on 16 vCPUs (AMD EPYC).", "HSE06+SOC single point with band energies (12 atoms, 12 k-points, bands at 2 k-points): 62 s on 32 vCPUs (AMD EPYC).", "Together these used 47 vCPU-minutes."]}}